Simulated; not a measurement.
{"formula": "Gd2Ag", "space_group": "I4/mmm", "property": "relaxed structure and formation energy", "method": {"name": "r²SCAN", "program": "dft", "known_error": "On alloys and other crystals with few anions or none in our tests, it missed measured formation enthalpies by 0.05 eV per atom and volumes by 1.5% on average. Its competing phases and elements may have used any of our builds. Put on one zero, their energies agreed within 0.13 meV per atom in nine of ten, but about one magnetic run in fifty ended in another state."}, "notes": ["A learned potential took the relaxation's first steps, and DFT finished it. No distortion of lower symmetry was looked for, except any that an order of spins or orbitals brings, so the crystal may be unstable against one.", "The hull is built from a list of measured and predicted phases of these elements, in the same method. Most of those were relaxed by a learned potential and then loosely by DFT, which in a few left the potential's cell as it was.", "In our tests the cohesive energies of 22 transition metals missed by 0.4 eV per atom on average, and a compound carries its elements' errors in proportion.", "The states at the Fermi level are averaged over about 0.1 eV.", "The formation energy is relative to ferromagnetic hcp Gd and fcc Ag.", "Our list of phases has no other structure of this formula, so none was compared.", "r²SCAN can choose the wrong magnetic order in a metal."], "structure": {"cell": {"a": 3.657, "c": 12.252}, "sites": [["Gd", "4e", 0, 0, 0.3515], ["Ag", "2a", 0, 0, 0]], "relaxed_in": "r²SCAN", "before_relaxation": {"source": "a calculated one from the Alexandria database", "space_group": "I4/mmm", "cell": {"a": 3.662, "c": 12.259}, "sites": [["Gd", "4e", 0, 0, 0.3497], ["Ag", "2a", 0, 0, 0]]}}, "values": {"formation_energy_eV_per_atom": -0.201, "energy_above_hull_meV_per_atom": 0, "cohesive_energy_eV_per_atom": 3.84, "band_gap_eV": 0.0, "states_at_fermi_level_per_eV_per_atom": 0.69, "unenhanced_sommerfeld_coefficient_mJ_per_K2_per_mol_of_atoms": 1.62, "density_g_per_cm3": 8.56, "volume_Å3_per_atom": 27.31, "magnetic_order": "ferromagnetic", "kind_of_order_is_decided_in_this_method": true, "net_moment_μB_per_formula_unit": 16.04, "dimensions_of_bonding": 3, "is_polar": false, "nearest_neighbours_Å": {"Gd–Ag": 3.16}, "neighbours": {"Gd": "4 Ag at 3.16 Å and 9 Gd (4 at 3.59, 1 at 3.64 and 4 at 3.66 Å)", "Ag": "8 Gd at 3.16 Å and 4 Ag at 3.66 Å"}, "lowest_mixture_of_other_formulas": [{"formula": "GdAg", "space_group": "Pm-3m", "share_of_atoms": 0.667, "formation_energy_eV_per_atom": -0.264, "structure_is_from": "the Materials Project"}, {"formula": "Gd", "share_of_atoms": 0.333}], "energy_above_that_mixture_meV_per_atom": -25}, "notes_on_the_results": {"notes": ["The relaxed crystal is itself among the listed phases, one from Alexandria."]}, "run_times": {"relaxation_and_ground_state": ["The learned potential PET-OMat, first guess at the structure, which DFT may not use (3 atoms): 12 s on 4 vCPUs (Intel Xeon).", "r²SCAN single point, 12 runs (spin-polarised): from 4 s (3 atoms, 100 k-points) to 61 s (12 atoms, 128 k-points, light settings) on 4 vCPUs, summing to 4.3 min.", "r²SCAN relaxation, 4 runs (spin-polarised): from 15 s (3 atoms, 512 k-points, 5 steps) to 93 s (6 atoms, 256 k-points, 6 steps) on 4 vCPUs (Intel Xeon), summing to 3.6 min.", "r²SCAN single point with band energies (3 atoms, 2,700 k-points, bands at 256 k-points, spin-polarised): 27 s on 4 vCPUs (Intel Xeon 6975P-C).", "Together these used 34 vCPU-minutes."]}}